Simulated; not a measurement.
{"title": "Sn (adatom) + Si (top layer) → Sn (top layer) + Si (adatom), on Si(001)-2×1, with its path", "sort": "an adatom's exchange into the top layer", "process": "epitaxy on Si from the vapour, or its doping, pretreatment or contamination", "equation": "Sn (adatom) + Si (top layer) → Sn (top layer) + Si (adatom)", "surface": "Si(001)-2×1: rows of dimers, eight to a cell. It is clean. Before the step it holds one adatom, in the lowest place that was found outside the top layer. The displaced atom ends wherever the lowest path that was found leaves it, which needn't be its own lowest place.", "series": [{"series": "an adatom's exchange into the top layer, as the dopant changes (crystal: Si; face: (001)-2×1; cover: none)", "what_changes": "the dopant", "here": "Sn"}, {"series": "an adatom's exchange into the top layer, as the crystal changes (dopant: Sn; face: (001)-2×1; cover: none)", "what_changes": "the crystal", "here": "Si"}, {"series": "an adatom's exchange into the top layer, as the crystal changes (dopant: Sn; face: (001)-2×1; cover: none; strain: that of growth on Si)", "what_changes": "the crystal", "here": "Si"}, {"series": "an adatom's exchange into the top layer, as the strain changes (dopant: Sn; crystal: Si; face: (001)-2×1; cover: none)", "what_changes": "the strain", "here": "none"}, {"series": "an adatom's exchange into the top layer, as the top layers change (dopant: Sn; crystal: Si; face: (001)-2×1; cover: none)", "what_changes": "the top layers", "here": "the crystal's own"}], "method": {"slab": "The slab has 7 atomic layers, and was built at the bulk's r²SCAN+rVV10 lattice constants. Its lowest two layers are held, as is the underside's ending of H. The top's reconstruction and cover were chosen, and weren't tested against others. For this record DFT relaxed all but the 64 held atoms of the slab's 145 (SnSi₁₁₂H₃₂), in a periodic cell of 15.37 by 15.37 Å at 90° (2.36 nm²) that is 22.5 Å high.", "dft": "Plane-wave PAW DFT in our DFT code, with a cutoff of 510 eV (around which the plane waves fade out), the single k-point (0.25, 0.25), Gaussian smearing of 0.02 eV and a dipole correction. Structures were converged on r²SCAN+rVV10's own forces, to 0.03 eV/Å unless a doubt says otherwise, by our optimiser, in which a learned potential only chooses the next point. Each energy is then a single point with a search for lower electronic states, magnetic ones included. The values in HSE06-D3(BJ), rev-vdW-DF2 and RPBE are such single points on r²SCAN+rVV10's structures, and not those methods' own minima or saddles. RPBE has no dispersion term, so can put a state that dispersion binds, as it does a large adsorbed molecule, far too high.", "search": "Paths were searched with the potential PET-MAD (PET-MAD-S 1.6, learned from r²SCAN without spin), with D3(BJ) added. It relaxed 30 chains of images to 5 given ends, and found 29 paths, repeats included. 4 of the lowest paths were then tried in DFT. The record gives one that runs downhill from the gas if there is one, and otherwise the lowest, preferring those without side reactions. Each saddle has a negative curvature in DFT, and was followed down on both sides. A lower path, or another reaction altogether, may exist.", "zero_point_terms": "They are harmonic, from the vibrations of 6 atoms at and around the reacting bonds, with all the others held. Each is for r²SCAN+rVV10's own states, and needn't suit a method whose value is between others. ", "warnings": "The optimiser's points go through the program's interface for dynamics, which can warn of a trajectory's energy whenever the search jumps to an unrelated structure. A real change of electronic state at a given structure shows against its single point, and is then listed as a doubt."}, "known_errors": ["This sort of step hasn't been checked against measurements. Where 17 of our saddles' energies from the gas were set against experiments, mostly for small molecules on silicon and metals, r²SCAN+rVV10 was off by 0.38 eV on average (70% of their mean size), and too low in 16. On the same structures the error was 0.30 eV (55%) in rev-vdW-DF2, 0.28 eV (51%) in RPBE.", "In 94 random steps of this kind, a second search with two to four times the tries found a path more than 0.1 eV lower, or one with no barrier, in 6, where barriers averaged 1.0 eV. Six slower ones hadn't ended, and neither search can find a mechanism that wasn't among its routes.", "On our structures, mostly of non-metals, VASP's single points repeated 133 of r²SCAN+rVV10's barriers to 0.008 eV on average (1% of their mean size), and 159 reaction energies to 0.012 eV (1%). A finer k-mesh moved such values by under 0.01 eV on average (under 1%), and by 0.17 eV at most.", "Energies are electronic ones, extrapolated to no smearing, with no zero-point, thermal or entropy terms and no spin–orbit coupling. They hold for this slab and coverage, and the slab's size wasn't varied for this case."], "doubts": ["Some of these results are doubtful; see the notes after them."], "reacting_bonds": {"site_and_mechanism": "the Sn adatom takes a top Si atom's place, and pushes it out onto the surface"}, "outcome": "8 saddles were found on the path. The path's largest rise is from saddle 1 to saddle 7.", "values": [{"quantity": "barrier", "definition": "The energy of saddle 7 less that of the surface before the step. It's the path's largest rise from a minimum to a later saddle.", "eV": {"r²SCAN+rVV10": 1.2, "HSE06-D3(BJ)": 1.36, "rev-vdW-DF2": 1.21, "RPBE": 1.21}, "agreement": "The slab's 3 methods with dispersion span 0.16 eV, or 13% of r²SCAN+rVV10's value.", "zero_point_term_to_add_eV": {"r²SCAN+rVV10": -0.02}}, {"quantity": "reverse barrier", "definition": "The energy of saddle 7 less that of the path's end. It's the largest such rise on the way back from the path's end.", "eV": {"r²SCAN+rVV10": 1.01, "HSE06-D3(BJ)": 1.13, "rev-vdW-DF2": 0.98, "RPBE": 0.96}, "agreement": "The slab's 3 methods with dispersion span 0.15 eV, or 15% of r²SCAN+rVV10's value.", "zero_point_term_to_add_eV": {"r²SCAN+rVV10": -0.02}}, {"quantity": "largest rise", "definition": "Each method's own largest rise from one state to a later one, between the reactants and the products, among the states that it calculated. In r²SCAN+rVV10 it's from saddle 1 to saddle 7.", "eV": {"r²SCAN+rVV10": 1.24, "HSE06-D3(BJ)": 1.37, "rev-vdW-DF2": 1.21, "RPBE": 1.21}, "agreement": "The slab's 3 methods with dispersion span 0.16 eV, or 13% of r²SCAN+rVV10's value.", "zero_point_term_to_add_eV": {"r²SCAN+rVV10": -0.01}}, {"quantity": "reaction energy"}], "rate_constants": {"about": "log₁₀ of rates in s⁻¹ over one saddle at one site, by harmonic transition-state theory. Each takes its method's energies, and r²SCAN+rVV10's quantum vibrations of the atoms that the zero-point terms cover, with those under 50 cm⁻¹ raised to that. The spread is that of the methods with dispersion. It isn't the whole error, since tunnelling, other paths, anharmonic motion and the other atoms' entropy are left out. None is given where a barrier is too low for the theory, or from a molecule that the method binds by under 3kT. They haven't been checked against measurements, and aren't rates of growth or etching.", "tables": [{"of": "From the surface before the step over saddle 7. ", "rates": [{"celsius": 400, "log10_per_second": {"r²SCAN+rVV10": 3.9, "HSE06-D3(BJ)": 2.8, "rev-vdW-DF2": 3.9, "RPBE": 3.8}, "spread_in_decades": 1.1}, {"celsius": 600, "log10_per_second": {"r²SCAN+rVV10": 6.0, "HSE06-D3(BJ)": 5.1, "rev-vdW-DF2": 6.0, "RPBE": 5.9}, "spread_in_decades": 0.9}, {"celsius": 800, "log10_per_second": {"r²SCAN+rVV10": 7.3, "HSE06-D3(BJ)": 6.6, "rev-vdW-DF2": 7.2, "RPBE": 7.2}, "spread_in_decades": 0.7}, {"celsius": 1000, "log10_per_second": {"r²SCAN+rVV10": 8.2, "HSE06-D3(BJ)": 7.6, "rev-vdW-DF2": 8.1, "RPBE": 8.1}, "spread_in_decades": 0.6}]}, {"of": "Backwards from the path's end over saddle 7.", "rates": [{"celsius": 400, "log10_per_second": {"r²SCAN+rVV10": 5.5, "HSE06-D3(BJ)": 4.6, "rev-vdW-DF2": 5.7, "RPBE": 5.9}, "spread_in_decades": 1.1}, {"celsius": 600, "log10_per_second": {"r²SCAN+rVV10": 7.3, "HSE06-D3(BJ)": 6.6, "rev-vdW-DF2": 7.4, "RPBE": 7.5}, "spread_in_decades": 0.8}, {"celsius": 800, "log10_per_second": {"r²SCAN+rVV10": 8.3, "HSE06-D3(BJ)": 7.8, "rev-vdW-DF2": 8.5, "RPBE": 8.6}, "spread_in_decades": 0.7}, {"celsius": 1000, "log10_per_second": {"r²SCAN+rVV10": 9.1, "HSE06-D3(BJ)": 8.6, "rev-vdW-DF2": 9.2, "RPBE": 9.3}, "spread_in_decades": 0.6}]}]}, "notes": ["HSE06-D3(BJ)'s values are less sure, since the program warned of the surface before the step, saddle 1, saddle 2, saddle 3, saddle 4, saddle 5, saddle 6, saddle 7, saddle 8 and the path's end (dispersion reference change, gap may close)."], "states": {"about": "All of these are r²SCAN+rVV10's, unless a key names another method. An atom's number is its place in the cell, and a bonded neighbour is any atom within about 1.3 times the sum of the covalent radii, which at a saddle can be a mere contact. Energies count from the surface before the step, with any arriving gas far away. An imaginary wavenumber is from DFT's curvature along a direction that the optimiser's model gave, so its size is a lower limit. Bader's charges are left out where their basins were doubtful, and on a slab with covalent bonds between like atoms, where their signs can mislead. Löwdin's are on another scale, and are too positive by the electrons that their orbitals miss, as their mean shows. Atoms' moments are Hirshfeld's. A slab's gap and edges are those of the whole thin slab at its k-points, surface states and underside included, so they aren't the material's own. Those points omit Γ, so they can overstate even the slab's gap, and serve only to compare states. The dipole is the whole cell's, and is positive where its positive end is on top.", "in_order": [{"state": "the surface before the step", "is": "a minimum", "energy_eV": 0.0, "bonded_neighbours_Å": {"Si12": "Si11 2.35, Si28 2.38, Si24 2.42, Sn145 2.70", "Sn145": "Si8 2.65, Si12 2.70, Si24 2.79"}, "loewdin_charges_e": {"Si12": -0.05, "Sn145": 0.23, "mean of all atoms": 0.04}, "gap_eV": {"r²SCAN+rVV10": 0.5, "HSE06-D3(BJ)": 0.84}, "band_edges_from_the_vacuum_eV": {"r²SCAN+rVV10": {"highest_filled": -5.11, "lowest_empty": -4.61}, "HSE06-D3(BJ)": {"highest_filled": -5.24, "lowest_empty": -4.4}}, "dipole_e_Å": -0.16}, {"state": "the path's start", "is": "a minimum", "energy_eV": 0.0}, {"state": "saddle 1", "is": "a saddle", "energy_eV": -0.04, "imaginary_wavenumber_per_cm": 91, "bonded_neighbours_Å": {"Si12": "Si11 2.37, Si28 2.38, Si24 2.43, Sn145 2.66", "Sn145": "Si12 2.66, Si8 2.68, Si24 2.79"}, "loewdin_charges_e": {"Si12": -0.01, "Sn145": 0.21, "mean of all atoms": 0.04}, "moments_muB": {"cell": 0.0, "Si11": -0.53, "Si7": 0.5}, "gap_eV": {"r²SCAN+rVV10": 0.44, "HSE06-D3(BJ)": 0.74}, "dipole_e_Å": -0.11}, {"state": "intermediate 1", "is": "a minimum", "energy_eV": 0.14}, {"state": "saddle 2", "is": "a saddle", "energy_eV": 0.88, "imaginary_wavenumber_per_cm": 17, "bonded_neighbours_Å": {"Si12": "Si11 2.37, Si24 2.43, Si28 2.55, Sn145 2.50", "Sn145": "Si12 2.50, Si28 2.80"}, "loewdin_charges_e": {"Si12": 0.06, "Sn145": 0.36, "mean of all atoms": 0.04}, "gap_eV": {"r²SCAN+rVV10": 0.52, "HSE06-D3(BJ)": 0.87}, "dipole_e_Å": -0.18, "other_bonds_since_the_reactants": "Si28–Sn145 formed, and Si8–Sn145 and Si24–Sn145 parted"}, {"state": "intermediate 2", "is": "a minimum", "energy_eV": 0.14, "other_bonds_since_the_reactants": "Si16–Sn145 and Si28–Sn145 formed, and Si8–Sn145 and Si24–Sn145 parted"}, {"state": "saddle 3", "is": "a saddle", "energy_eV": 0.19, "imaginary_wavenumber_per_cm": 93, "bonded_neighbours_Å": {"Si12": "Si24 2.38, Si11 2.42, Si28 2.44, Sn145 2.65", "Sn145": "Si12 2.65, Si16 2.68, Si28 2.78"}, "loewdin_charges_e": {"Si12": 0.01, "Sn145": 0.23, "mean of all atoms": 0.04}, "moments_muB": {"cell": 0.0, "Si8": 0.34, "Si7": -0.29}, "gap_eV": {"r²SCAN+rVV10": 0.34, "HSE06-D3(BJ)": 0.63}, "dipole_e_Å": -0.13, "other_bonds_since_the_reactants": "Si16–Sn145 and Si28–Sn145 formed, and Si8–Sn145 and Si24–Sn145 parted"}, {"state": "intermediate 3", "is": "a minimum", "energy_eV": 0.14, "other_bonds_since_the_reactants": "Si16–Sn145 and Si28–Sn145 formed, and Si8–Sn145 and Si24–Sn145 parted"}, {"state": "saddle 4", "is": "a saddle", "energy_eV": 0.92, "imaginary_wavenumber_per_cm": 93, "bonded_neighbours_Å": {"Si12": "Si11 2.34, Si24 2.53, Si28 2.56, Sn145 2.48", "Sn145": "Si12 2.48, Si28 2.91, Si24 2.97"}, "loewdin_charges_e": {"Si12": 0.13, "Sn145": 0.32, "mean of all atoms": 0.04}, "moments_muB": {"cell": 0.0, "Si15": -0.35, "Si16": 0.32}, "gap_eV": {"r²SCAN+rVV10": 0.46, "HSE06-D3(BJ)": 0.76}, "dipole_e_Å": -0.18, "other_bonds_since_the_reactants": "Si28–Sn145 formed, and Si8–Sn145 parted"}, {"state": "intermediate 4", "is": "a minimum", "energy_eV": 0.91, "other_bonds_since_the_reactants": "Si28–Sn145 formed, and Si8–Sn145 parted"}, {"state": "saddle 5", "is": "a saddle", "energy_eV": 1.07, "imaginary_wavenumber_per_cm": 48, "bonded_neighbours_Å": {"Si12": "Si11 2.21, Sn145 2.52", "Sn145": "Si12 2.52, Si28 2.74, Si24 2.75"}, "loewdin_charges_e": {"Si12": 0.28, "Sn145": 0.13, "mean of all atoms": 0.04}, "gap_eV": {"r²SCAN+rVV10": 0.62, "HSE06-D3(BJ)": 0.99}, "dipole_e_Å": -0.21, "other_bonds_since_the_reactants": "Si28–Sn145 formed, and Si8–Sn145, Si12–Si24 and Si12–Si28 parted"}, {"state": "intermediate 5", "is": "a minimum", "energy_eV": 0.84, "other_bonds_since_the_reactants": "Si12–Si23, Si12–Si27 and Si28–Sn145 formed, and Si8–Sn145, Si12–Si24 and Si12–Si28 parted"}, {"state": "saddle 6", "is": "a saddle", "energy_eV": 1.15, "imaginary_wavenumber_per_cm": 121, "bonded_neighbours_Å": {"Si12": "Si11 2.22, Si27 2.45, Sn145 2.69", "Sn145": "Si28 2.65, Si12 2.69, Si24 2.73"}, "loewdin_charges_e": {"Si12": 0.18, "Sn145": 0.07, "mean of all atoms": 0.04}, "gap_eV": {"r²SCAN+rVV10": 0.61, "HSE06-D3(BJ)": 0.98}, "dipole_e_Å": -0.23, "other_bonds_since_the_reactants": "Si12–Si27 and Si28–Sn145 formed, and Si8–Sn145, Si12–Si24 and Si12–Si28 parted"}, {"state": "intermediate 6", "is": "a minimum", "energy_eV": 1.01, "other_bonds_since_the_reactants": "Si12–Si15, Si12–Si27 and Si28–Sn145 formed, and Si8–Sn145, Si12–Si24 and Si12–Si28 parted"}, {"state": "saddle 7", "is": "a saddle", "energy_eV": 1.2, "imaginary_wavenumber_per_cm": 162, "bonded_neighbours_Å": {"Si12": "Si11 2.23, Si15 2.50, Si27 2.61, Sn145 2.71", "Sn145": "Si28 2.65, Si12 2.71, Si24 2.74"}, "loewdin_charges_e": {"Si12": 0.1, "Sn145": 0.12, "mean of all atoms": 0.04}, "moments_muB": {"cell": 0.0, "Si11": -0.33, "Si3": 0.15, "Si15": 0.15}, "gap_eV": {"r²SCAN+rVV10": 0.21, "HSE06-D3(BJ)": 0.48}, "dipole_e_Å": -0.21, "other_bonds_since_the_reactants": "Si12–Si15, Si12–Si27 and Si28–Sn145 formed, and Si8–Sn145, Si12–Si24 and Si12–Si28 parted"}, {"state": "intermediate 7", "is": "a minimum", "energy_eV": 0.68, "other_bonds_since_the_reactants": "Si11–Sn145, Si12–Si15, Si12–Si27 and Si28–Sn145 formed, and Si8–Sn145, Si12–Si24 and Si12–Si28 parted"}, {"state": "saddle 8", "is": "a saddle", "energy_eV": 0.87, "imaginary_wavenumber_per_cm": 167, "bonded_neighbours_Å": {"Si12": "Si15 2.33, Si11 2.33, Si27 2.61, Sn145 3.21", "Sn145": "Si28 2.64, Si11 2.72, Si24 2.76, Si12 3.21"}, "loewdin_charges_e": {"Si12": 0.1, "Sn145": 0.07, "mean of all atoms": 0.04}, "moments_muB": {"cell": 0.0, "Si12": -0.26, "Si16": 0.25}, "gap_eV": {"r²SCAN+rVV10": 0.18, "HSE06-D3(BJ)": 0.37}, "dipole_e_Å": -0.21, "other_bonds_since_the_reactants": "Si11–Sn145, Si12–Si15, Si12–Si27 and Si28–Sn145 formed, and Si8–Sn145, Si12–Si24 and Si12–Si28 parted"}, {"state": "the path's end", "is": "a minimum", "energy_eV": 0.19, "bonded_neighbours_Å": {"Si12": "Si11 2.37, Si15 2.39, Si27 2.42", "Sn145": "Si28 2.67, Si24 2.67, Si11 2.70"}, "loewdin_charges_e": {"Si12": 0.02, "Sn145": 0.03, "mean of all atoms": 0.04}, "gap_eV": {"r²SCAN+rVV10": 0.5, "HSE06-D3(BJ)": 0.87}, "dipole_e_Å": -0.24, "other_bonds_since_the_reactants": "Si11–Sn145, Si12–Si15, Si12–Si27 and Si28–Sn145 formed, and Si8–Sn145, Si12–Si24, Si12–Si28 and Si12–Sn145 parted"}]}, "structures": {"about": "Positions in Å of the reacting groups and the atoms that hold them, with the vacuum along +z. The slab is periodic in its plane, so two bonded atoms may be printed a cell apart. The minima and saddles are r²SCAN+rVV10's.", "the path's start": "Si8 10.68 3.93 14.99; Si11 8.55 7.65 14.49; Si12 10.83 7.59 15.04; Si15 8.32 11.54 15.25; Si16 10.55 11.56 14.56; Si24 11.44 5.76 13.58; Si27 7.77 9.72 13.81; Si28 11.47 9.53 13.82; Sn145 12.27 5.65 16.24", "saddle 1": "Si8 10.85 3.92 15.00; Si11 8.35 7.72 14.93; Si12 10.72 7.58 15.02; Si15 8.31 11.53 15.20; Si16 10.53 11.54 14.56; Si24 11.47 5.75 13.59; Si27 7.80 9.69 13.79; Si28 11.45 9.51 13.84; Sn145 12.27 5.81 16.26", "saddle 2": "Si8 10.93 3.84 15.18; Si11 8.12 7.68 15.31; Si12 10.48 7.61 15.02; Si15 8.33 11.47 15.17; Si16 10.54 11.58 14.54; Si24 11.38 5.71 13.80; Si27 7.81 9.55 13.85; Si28 11.47 9.58 13.75; Sn145 12.70 8.31 15.92", "saddle 3": "Si8 10.75 3.84 14.77; Si11 8.25 7.69 15.30; Si12 10.65 7.81 15.04; Si15 8.63 11.42 14.48; Si16 10.91 11.46 15.02; Si24 11.43 5.89 13.87; Si27 7.72 9.42 13.80; Si28 11.45 9.60 13.59; Sn145 12.29 9.51 16.24", "saddle 4": "Si8 10.50 3.82 14.54; Si11 7.95 7.64 15.30; Si12 10.28 7.66 15.11; Si15 8.48 11.48 14.80; Si16 10.71 11.55 14.69; Si24 11.41 5.83 13.78; Si27 7.77 9.48 13.80; Si28 11.45 9.53 13.81; Sn145 12.69 7.71 15.70", "saddle 5": "Si8 10.52 3.82 14.52; Si11 7.33 7.69 15.24; Si12 9.53 7.70 15.35; Si15 8.30 11.49 15.18; Si16 10.51 11.57 14.51; Si24 11.45 5.82 13.79; Si27 7.77 9.61 13.80; Si28 11.45 9.58 13.77; Sn145 12.03 7.72 15.69", "saddle 6": "Si8 10.50 3.90 14.52; Si11 6.75 7.70 15.01; Si12 8.79 8.43 15.53; Si15 8.43 11.35 15.20; Si16 10.62 11.62 14.43; Si24 11.42 5.92 13.87; Si27 7.83 9.64 13.63; Si28 11.51 9.64 13.66; Sn145 11.43 7.95 15.69", "saddle 7": "Si8 10.50 3.89 14.52; Si11 7.39 7.69 14.98; Si12 8.83 9.06 15.98; Si15 8.42 11.38 15.16; Si16 10.65 11.65 14.46; Si24 11.42 5.91 13.87; Si27 7.81 9.61 13.64; Si28 11.51 9.67 13.68; Sn145 11.29 7.96 15.68", "saddle 8": "Si8 10.53 3.83 14.51; Si11 8.44 7.67 14.79; Si12 8.33 9.56 16.15; Si15 8.47 11.49 14.87; Si16 10.77 11.54 14.47; Si24 11.45 5.81 13.84; Si27 7.83 9.60 13.59; Si28 11.54 9.52 13.71; Sn145 11.01 7.84 15.67", "the path's end": "Si8 10.54 3.85 14.51; Si11 8.43 7.86 15.05; Si12 7.05 9.60 15.86; Si15 8.39 11.39 15.03; Si16 10.69 11.55 14.47; Si24 11.46 5.85 13.82; Si27 7.72 9.62 13.53; Si28 11.53 9.54 13.75; Sn145 11.06 7.74 15.66"}, "notes_on_the_results": {"doubts": ["In at least one state a bare dimer is flat, with opposed spins, where the clean face's are buckled. ", "The single point of saddle 1, whose energy is the one used, lies 0.23 eV below the run that made its structure, so the two are probably in different electronic states.", "The single point of saddle 3 has a force of 0.35 eV/Å, where the run that made its structure had 0.01. That run had no spin, and the single point has moments.", "The single point of saddle 4 has a force of 0.42 eV/Å, where the run that made its structure had 0.03. That run had no spin, and the single point has moments.", "The single point of saddle 7, whose energy is the one used, lies 0.07 eV below the run that made its structure, so the two are probably in different electronic states.", "The single point of saddle 8, whose energy is the one used, lies 0.07 eV below the run that made its structure, so the two are probably in different electronic states."]}, "run_times": ["relaxations with the learned potential PET-MAD and D3(BJ), 5 runs (145 atoms): 100 to 276 s each on 8 vCPUs (AMD EPYC).", "r²SCAN+rVV10 relaxation in our DFT code, with the learned potential PET-MAD choosing the steps, 10 runs (145 atoms): 66 to 118 s each on 16 vCPUs (AMD EPYC, Intel Xeon).", "r²SCAN+rVV10 single point in our DFT code, with a search for lower electronic states, 27 runs (145 atoms): 121 to 502 s each on 16 vCPUs (AMD EPYC, Intel Xeon).", "search for the step's paths with the learned potential PET-MAD and D3(BJ) (145 atoms): 3,966 s on 16 vCPUs (Intel Xeon).", "r²SCAN+rVV10 search for saddles and their ends in our DFT code, with the learned potential PET-MAD choosing the steps, 2 runs (145 atoms): 7,746 to 24,981 s each on 16 vCPUs (AMD EPYC).", "rev-vdW-DF2 single point in our DFT code, with a search for lower electronic states (145 atoms): 63 s on 16 vCPUs (AMD EPYC).", "RPBE single point in our DFT code, with a search for lower electronic states (145 atoms): 177 s on 16 vCPUs (Intel Xeon).", "HSE06-D3(BJ) single point in our DFT code, with a search for lower electronic states (145 atoms): 483 s on 16 vCPUs (AMD EPYC).", "rev-vdW-DF2 single points on 9 structures in our DFT code, with a search for lower electronic states (145 atoms): 839 s on 16 vCPUs (AMD EPYC).", "RPBE single points on 9 structures in our DFT code, with a search for lower electronic states (145 atoms): 1,234 s on 16 vCPUs (Intel Xeon 6975P-C).", "HSE06-D3(BJ) single points on 9 structures in our DFT code, with a search for lower electronic states (145 atoms): 9,221 s on 16 vCPUs (Intel Xeon).", "r²SCAN+rVV10 force constants by finite differences in our DFT code, 10 runs (145 atoms): 302 to 969 s each on 16 vCPUs (AMD EPYC, AMD EPYC 9755, Intel Xeon, Intel Xeon 6975P-C, Intel Xeon Platinum 8488C)."]}